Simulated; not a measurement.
{"formula": "RhVTe4", "space_group": "Cm", "property": "electric field gradients and quadrupole couplings", "method": {"name": "r²SCAN+rVV10", "program": "dft", "known_error": "In our tests on 74 crystals, none a known magnet or with a U, 83 quadrupole couplings lay typically 10% from the measured ones, but small ones can be far off, and in four salts with nearly degenerate d orbitals Fe's Mössbauer splittings were mostly 1.6 to 3 times too large."}, "notes": ["The gradients are for atoms at rest. Vzz is the tensor's principal value of largest size. A coupling is the size of eQVzz/h, for the isotope's tabulated quadrupole moment Q (Stone, IAEA, INDC(NDS)-0833, 2021). A site's number counts its element's sites in the structure's order.", "Spin–orbit coupling is left out, which can move the gradients at and beside Te. In our tests it moved some heavy elements' by next to nothing, and Bi's in Bi₂Se₃ by over half.", "At Rh, Te1, Te2, Te3 and Te4, a coarser mesh of k-points may change the gradient by up to a quarter, or by 0.04 × 10²¹ V/m² where it is small.", "The gradients are those of the magnetic state, whose order, uneven filling of the orbitals or slight distortion can give a site a gradient or an asymmetry that the structure's symmetry forbids. Where it makes a site's atoms differ, the largest is given. An NQR line leaves out the hyperfine field of that order, which would split it.", "The remaining notes are on the crystal's structure and ground state.", "r²SCAN+rVV10 can give a metal moments that are too large, or that the real one lacks, and can choose the wrong order."], "structure": {"cell": {"a": 13.593, "b": 3.828, "c": 6.31, "beta": 113.24}, "sites": [["Rh", "2a", 0, 0, 0], ["V", "2a", 0.4869, 0, 0.587], ["Te", "2a", 0.0987, 0, 0.4618], ["Te", "2a", 0.3919, 0, 0.1073], ["Te", "2a", 0.6377, 0, 0.9906], ["Te", "2a", 0.8488, 0, 0.5773]], "relaxed_in": "r²SCAN+rVV10", "starting_structure": "a calculated one from the Alexandria database"}, "values": {"sites": {"Rh": {"Vzz_1e21_V_per_m2": 1.96, "asymmetry": 0.16}, "V": {"Vzz_1e21_V_per_m2": 2.04, "asymmetry": 0.56, "Vzz_axis": "towards a neighbouring Te", "isotope": "51V", "quadrupole_coupling_size_MHz": 2.56, "highest_NQR_line_MHz": 0.531}, "Te1": {"Vzz_1e21_V_per_m2": 28.1, "asymmetry": 0.33}, "Te2": {"Vzz_1e21_V_per_m2": -18.7, "asymmetry": 0.5}, "Te3": {"Vzz_1e21_V_per_m2": -28.3, "asymmetry": 0.07}, "Te4": {"Vzz_1e21_V_per_m2": 27.8, "asymmetry": 0.06}}}, "ground_state": {"method": "r²SCAN+rVV10", "program": "dft", "energy_above_hull_meV_per_atom": 69, "magnetic_order": "antiferromagnetic"}, "notes_on_the_results": {"notes": ["By Löwdin's projections, V's d orbitals hold 3.94 electrons, and dxy + dx²−y² − (dxz + dyz)/2 − dz² is +0.16, with z along the axis of Vzz. These counts move charge from anions to cations, so they compare only between sites with like neighbours, and to about 0.03 electron. A positive imbalance makes Vzz more positive, but uneven p orbitals, which aren't counted, often outweigh it.", "The remaining notes are on the crystal's structure and ground state.", "Another structure of this formula, one built by analogy with a form of TaRhTe₄, in space group Pmn2_1, lies 11 meV per atom below the crystal."]}, "run_times": {"this_property": ["r²SCAN+rVV10 single point with electric field gradients, 2 runs (12 atoms, spin-polarised): 83 s (288 k-points) and 2.7 min (640 k-points) on 16 vCPUs (AMD EPYC).", "r²SCAN+rVV10 single point (12 atoms, 384 k-points, spin-polarised): 2.2 min on 16 vCPUs (AMD EPYC).", "Together these used 1.7 vCPU-hours."]}}